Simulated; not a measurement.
{"formula": "LaRu4Sb12", "space_group": "Im-3", "property": "the elastic constants, and the bulk, shear and Young's moduli", "method": {"name": "small strains, starting from the crystal as relaxed in optB86b-vdW", "program": "VASP 6.6.1", "run_in": "optB86b-vdW", "as_run": ["VASP strained the relaxed crystal, in optB86b-vdW."], "in_general": "The cell is strained slightly along each independent direction, its atoms are relaxed, and the elastic constants are read from the stresses, in the ground state's own method and magnetic order. The moduli are Hill's means for a dense polycrystal at 0 K. They say how a perfect crystal gives at first, and nothing of when it yields or breaks. Our DFT code, VASP or ABINIT gives the forces and stresses, and our own scripts fit the constants to them. Outside our DFT code they also relax the atoms, and they correct VASP's stress for its cutoff."}, "notes": ["VASP strained the relaxed crystal, in optB86b-vdW."], "values": {"bulk_modulus_in_GPa": 100, "shear_modulus_in_GPa": 51, "Young's_modulus_in_GPa": 131}, "structure": {"cell": {"a": 9.339}, "sites": [["La", "2a", 0, 0, 0], ["Ru", "8c", 0.25, 0.25, 0.25], ["Sb", "24g", 0, 0.1583, 0.3405]], "relaxed_in": "optB86b-vdW", "starting_structure": "a calculated one from the Materials Project"}, "notes_on_the_results": {"notes": ["Elastic constants in GPa (atoms relaxed under strains of about 2%): C₁₁ = 199, C₁₂ = 50.2, C₄₄ = 39.6.", "A polycrystal, by Hill's mean: bulk modulus 99.7 GPa, shear modulus 51.1 GPa, Young's modulus 131 GPa, Poisson's ratio 0.28."]}, "run_times": {"this_calculation": ["The learned potential PET-OMat, finite-difference Hessian to precondition DFT's relaxation, 2 runs (17 atoms): 10 to 11 s each on 4 vCPUs (AMD EPYC).", "VASP, optB86b-vdW relaxation in a fixed cell for the elastic constants, 2 runs (17 atoms, 7×7×7 k-mesh, 3 steps): 42 to 49 min each on 32 vCPUs (AMD EPYC).", "Together these used 49 vCPU-hours."]}}